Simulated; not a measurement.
{"formula": "BaPd2In9", "space_group": "P6/mmm", "property": "relaxed structure and formation energy", "method": {"name": "r²SCAN", "program": "dft", "known_error": "On alloys and other crystals with few anions or none in our tests, it missed measured formation enthalpies by 0.05 eV per atom and volumes by 1.5% on average. Its competing phases and elements may have used any of our builds. Put on one zero, their energies agreed within 0.13 meV per atom in nine of ten, but about one magnetic run in fifty ended in another state."}, "notes": ["A learned potential took the relaxation's first steps, and DFT finished it. No distortion of lower symmetry was looked for, except any that an order of spins or orbitals brings, so the crystal may be unstable against one.", "The hull is built from a list of measured and predicted phases of these elements, in the same method. Most of those were relaxed by a learned potential and then loosely by DFT, which in a few left the potential's cell as it was.", "In our tests the cohesive energies of 22 transition metals missed by 0.4 eV per atom on average, and a compound carries its elements' errors in proportion.", "The states at the Fermi level are averaged over about 0.1 eV.", "A label such as In1 counts that element's sites, in the structure's order.", "The formation energy is relative to bcc Ba, fcc Pd (ferromagnetic in r²SCAN, unlike the real metal; the moments lower that metal by about 10 meV per Pd atom) and tetragonal In.", "Our list of phases has no other structure of this formula, so none was compared."], "structure": {"cell": {"a": 9.007, "c": 4.378}, "sites": [["Ba", "1a", 0, 0, 0], ["Pd", "2c", "1/3", "2/3", 0], ["In", "3f", 0.5, 0, 0], ["In", "6m", 0.206, 0.412, 0.5]], "relaxed_in": "r²SCAN", "before_relaxation": {"source": "a calculated one from the Alexandria database", "space_group": "P6/mmm", "cell": {"a": 9.178, "c": 4.332}, "sites": [["Ba", "1a", 0, 0, 0], ["Pd", "2c", "1/3", "2/3", 0], ["In", "3f", 0.5, 0, 0], ["In", "6m", 0.205, 0.41, 0.5]]}}, "values": {"formation_energy_eV_per_atom": -0.391, "energy_above_hull_meV_per_atom": 77, "cohesive_energy_eV_per_atom": 3.04, "band_gap_eV": 0.0, "states_at_fermi_level_per_eV_per_atom": 0.39, "unenhanced_sommerfeld_coefficient_mJ_per_K2_per_mol_of_atoms": 0.93, "density_g_per_cm3": 7.47, "volume_Å3_per_atom": 25.63, "magnetic_order": "none", "dimensions_of_bonding": 3, "is_polar": false, "nearest_neighbours_Å": {"Pd–In": 2.6, "Ba–In": 3.89}, "neighbours": {"Ba": "12 In at 3.89 Å and 2 Ba at 4.38 Å", "Pd": "9 In (3 at 2.60 and 6 at 2.96 Å) [tricapped trigonal prism]", "In1": "2 Pd at 2.60 Å (180° apart) and 8 In at 3.21 Å", "In2": "2 Pd at 2.96 Å, 8 In (6 at 3.21 and 2 at 3.44 Å) and 2 Ba at 3.89 Å"}, "lowest_mixture_of_other_formulas": [{"formula": "Pd3In7", "space_group": "Im-3m", "share_of_atoms": 0.556, "formation_energy_eV_per_atom": -0.458, "structure_is_from": "the Materials Project"}, {"formula": "BaIn4", "space_group": "I4/mmm", "share_of_atoms": 0.37, "formation_energy_eV_per_atom": -0.513, "structure_is_from": "the Materials Project"}, {"formula": "BaIn7", "space_group": "P4/mmm", "share_of_atoms": 0.074, "formation_energy_eV_per_atom": -0.326, "structure_is_by_analogy": true}], "energy_above_that_mixture_meV_per_atom": 77}, "notes_on_the_results": {"notes": ["No lower state came from starting with parallel or opposed spins."]}, "run_times": {"relaxation_and_ground_state": ["The learned potential PET-MAD, first guess at the structure, which DFT may not use (12 atoms): 14 s on 4 vCPUs (AMD EPYC).", "r²SCAN single point, 6 runs (12 atoms): from 16 s (128 k-points, light settings) to 54 s (396 k-points) on 4 vCPUs (Intel Xeon), summing to 4.0 min.", "r²SCAN single point, 3 runs (24 atoms, spin-polarised, light settings): from 15 s (4×4×4 k-mesh) to 30 s (64 k-points) on 16 vCPUs (Intel Xeon), summing to 60 s.", "r²SCAN relaxation (12 atoms, 225 k-points, 5 steps): 10 s on 16 vCPUs (AMD EPYC).", "r²SCAN single point with band energies (12 atoms, 225 k-points, bands at 98 k-points): 43 s on 16 vCPUs (Intel Xeon).", "Together these used 47 vCPU-minutes."]}}